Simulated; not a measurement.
{"conductor": "NiAl (CsCl type)", "space_group": "Pm-3m (221)", "shape": "a free-standing (110) film", "atoms_in_the_bare_cut's_repeat": "Al20Ni20", "nominal_thickness_nm_at_r²SCAN's_lattice": 4.05, "series": ["The (110) films of NiAl (CsCl type)"], "about": "The ballistic conductance counts the channels that are open along the current, with the atoms at rest. It's the most that this perfect periodic structure could pass, with ideal contacts, and isn't a resistivity: a real line conducts far less once it's longer than a mean free path, and roughness can scatter its surface's states most.", "method": "Plane-wave PAW DFT in VASP, in r²SCAN, PBEsol and RPBE, at 450 eV, with the datasets Al and Ni, about 15 Å of vacuum and no dipole correction. The structure is r²SCAN's, and in PBEsol and RPBE it's scaled evenly to that method's own bulk volume, without being relaxed again. The self-consistent run, which gives the work function, has a Gaussian smearing of 0.06 eV, and k-points that span 60 Å or more. In its fixed potential we took the bands and their slopes at 192 k-points in r²SCAN. Our own script then continued each level linearly across its cell of that mesh, found the chemical potential at 300 K, and averaged the number of open channels over the electrons' energies. The bulk's values are calculated likewise, along the same direction. The nominal thickness is that of a layer that holds the conductor's atoms at the bulk's mean volume for an atom. The excess energy is at 0 K, over as much of the bulk crystal as its atoms make. 1 fΩ m² is 10⁻¹⁵ Ω m², and one quantum is 77.5 µS.", "structure_found_by": "It's a flat cut through the crystal. It keeps r²SCAN's bulk lattice along its plane, in the shortest repeat. PBEsol relaxed all its atoms, both as cut and from a shaken start with no symmetry. The shaken one ended no lower, to within 11 meV, so r²SCAN then relaxed the other. Longer repeats and other packings weren't searched, so it needn't be the lowest form, and a real film might reconstruct or break up. r²SCAN's relaxation has 0.1 eV of smearing, and k-points that span 40 Å or more. With those it also tried a start with parallel moments and one with mixed signs. No moment of 0.1 μB stayed that lowers the cell by 3 meV, so the final runs start with no spin.", "tests": "Our sums gave free electrons' exact conductance within 1% in one, two and three dimensions, but they can miscount at a node or a small gap, usually upwards, unless the mesh there is very fine. Several metals' bulk conductances are within about 1% of those that a second code, our DFT code, gave by another method, and CoSi's and CuAl2's within 3%. A finer mesh moved most tested bulks' by at most about 1%. In seven films, of Cu, Ru, Mo, NiAl, MoP, CoSi and NbAs, a cutoff of 600 eV, 5 Å more vacuum, denser k-points or a finer mesh for the bands moved r²SCAN's conductance by at most 1.1%, its excess energy by 0.4% and its work function by 0.03 eV (0.7%). ", "lab_check": "The conductance hasn't been checked against measurements. The work functions missed our check, on 24 clean faces of ten elements, in films of 1.5 nm or more, against Derry, Kern and Worth's recommended values (as arXiv:1902.07811 quotes them). On average r²SCAN's were 0.28 eV (5.9%) off, PBEsol's 0.20 eV (4.2%) and RPBE's 0.41 eV (8.7%), mostly too low, where our mark was 5%. Their changes between faces were 38 to 43% off, against a mark of 35%, though about 89% had the right sign.", "results": {"r²SCAN": {"ballistic_conductance_along": {"[001]": {"in_quanta_of_2e2_over_h_per_nm_of_width": 48.1, "per_area_of_the_cross_section_per_fOhm_m2": 0.92, "the_bulk's_per_fOhm_m2": 0.988, "over_the_bulk's": 0.932, "quanta_with_the_chemical_potential_shifted_by_eV": {"-0.2": 49.2, "-0.1": 48.8, "+0.1": 47.3, "+0.2": 45.9}, "conductivity_over_the_bulk's_if_all_states_had_one_lifetime": 0.82}, "[1-10]": {"in_quanta_of_2e2_over_h_per_nm_of_width": 46.0, "per_area_of_the_cross_section_per_fOhm_m2": 0.881, "the_bulk's_per_fOhm_m2": 1.03, "over_the_bulk's": 0.857, "quanta_with_the_chemical_potential_shifted_by_eV": {"-0.2": 47.3, "-0.1": 46.0, "+0.1": 46.1, "+0.2": 45.6}, "conductivity_over_the_bulk's_if_all_states_had_one_lifetime": 0.77}}, "density_of_states_at_the_chemical_potential_per_eV_and_atom_of_the_conductor": 0.405, "the_bulk's_density_of_states": 0.391, "work_function_eV": 4.85, "excess_energy_eV_per_atom": 0.064, "excess_energy_per_nominal_surface_J_m2": 1.78}, "PBEsol": {"lengths_scaled_by": 1.0003, "ballistic_conductance_along": {"[001]": {"in_quanta_of_2e2_over_h_per_nm_of_width": 48.6, "per_area_of_the_cross_section_per_fOhm_m2": 0.93, "the_bulk's_per_fOhm_m2": 0.995, "over_the_bulk's": 0.935, "quanta_with_the_chemical_potential_shifted_by_eV": {"-0.2": 49.9, "-0.1": 49.2, "+0.1": 47.2, "+0.2": 45.9}, "conductivity_over_the_bulk's_if_all_states_had_one_lifetime": 0.822}, "[1-10]": {"in_quanta_of_2e2_over_h_per_nm_of_width": 46.9, "per_area_of_the_cross_section_per_fOhm_m2": 0.898, "the_bulk's_per_fOhm_m2": 1.03, "over_the_bulk's": 0.871, "quanta_with_the_chemical_potential_shifted_by_eV": {"-0.2": 48.1, "-0.1": 46.6, "+0.1": 46.8, "+0.2": 46.4}, "conductivity_over_the_bulk's_if_all_states_had_one_lifetime": 0.787}}, "density_of_states_at_the_chemical_potential_per_eV_and_atom_of_the_conductor": 0.418, "the_bulk's_density_of_states": 0.401, "work_function_eV": 4.84, "excess_energy_eV_per_atom": 0.065, "excess_energy_per_nominal_surface_J_m2": 1.81}, "RPBE": {"lengths_scaled_by": 1.0186, "ballistic_conductance_along": {"[001]": {"in_quanta_of_2e2_over_h_per_nm_of_width": 47.9, "per_area_of_the_cross_section_per_fOhm_m2": 0.901, "the_bulk's_per_fOhm_m2": 0.966, "over_the_bulk's": 0.933, "quanta_with_the_chemical_potential_shifted_by_eV": {"-0.2": 49.6, "-0.1": 48.7, "+0.1": 46.5, "+0.2": 45.4}, "conductivity_over_the_bulk's_if_all_states_had_one_lifetime": 0.822}, "[1-10]": {"in_quanta_of_2e2_over_h_per_nm_of_width": 47.0, "per_area_of_the_cross_section_per_fOhm_m2": 0.883, "the_bulk's_per_fOhm_m2": 0.997, "over_the_bulk's": 0.886, "quanta_with_the_chemical_potential_shifted_by_eV": {"-0.2": 45.8, "-0.1": 46.6, "+0.1": 47.3, "+0.2": 48.1}, "conductivity_over_the_bulk's_if_all_states_had_one_lifetime": 0.815}}, "density_of_states_at_the_chemical_potential_per_eV_and_atom_of_the_conductor": 0.44, "the_bulk's_density_of_states": 0.425, "work_function_eV": 4.64, "excess_energy_eV_per_atom": 0.054, "excess_energy_per_nominal_surface_J_m2": 1.44}}, "agreement_on_the_conductance_per_area": {"[001]": {"range_across_methods_as_percent_of_their_mean": 3, "it_is": "below the bulk's in every method"}, "[1-10]": {"range_across_methods_as_percent_of_their_mean": 2, "it_is": "below the bulk's in every method"}}, "inside_the_film": {"about": "In r²SCAN. The shares of the conductance along [001] weigh each state by its projections on the atoms' spheres, which favour d orbitals.", "layers": 20, "spacings_of_the_top_layers_in_the_bulk_and_here_A": [[2.023, 2.017], [2.023, 2.015], [2.023, 2.028]], "percent_of_the_conductance_by_layer_from_the_top": [["AlNi", 6.1], ["AlNi", 5.1], ["AlNi", 5.2], ["AlNi", 4.8], ["AlNi", 4.6], ["AlNi", 4.8], ["AlNi", 4.9], ["AlNi", 4.8], ["AlNi", 4.8], ["AlNi", 4.9], ["AlNi", 4.9], ["AlNi", 4.8], ["AlNi", 4.8], ["AlNi", 4.9], ["AlNi", 4.8], ["AlNi", 4.6], ["AlNi", 4.8], ["AlNi", 5.2], ["AlNi", 5.1], ["AlNi", 6.1]], "surface_states": {"about": "States with over three quarters of their weight within 5 Å of the outermost atoms. We haven't tested which of them are topological.", "percent_of_the_conductance": 4, "percent_of_the_atoms_that_lie_there": 30}}, "structure_in_r²SCAN": {"repeat_A": [[2.8616, 0.0, 0.0], [0.0, 4.0469, 0.0]], "currents'_directions": {"[001]": [1.0, 0.0, 0.0], "[1-10]": [0.0, 1.0, 0.0]}, "atoms_A": [["Al", 1.431, 0.0, 7.397], ["Ni", 0.0, 2.023, 7.569], ["Al", 1.431, 2.023, 9.486], ["Ni", 0.0, 0.0, 9.513], ["Al", 1.431, 0.0, 11.523], ["Ni", 0.0, 2.023, 11.507], ["Al", 1.431, 2.023, 13.544], ["Ni", 0.0, 0.0, 13.543], ["Al", 1.431, 0.0, 15.568], ["Ni", 0.0, 2.023, 15.575], ["Al", 1.431, 2.023, 17.594], ["Ni", 0.0, 0.0, 17.591], ["Al", 1.431, 0.0, 19.617], ["Ni", 0.0, 2.023, 19.615], ["Al", 1.431, 2.023, 21.641], ["Ni", 0.0, 0.0, 21.643], ["Al", 1.431, 0.0, 23.665], ["Ni", 0.0, 2.023, 23.664], ["Al", 1.431, 2.023, 25.688], ["Ni", 0.0, 0.0, 25.688], ["Al", 1.431, 0.0, 27.712], ["Ni", 0.0, 2.023, 27.712], ["Al", 1.431, 2.023, 29.735], ["Ni", 0.0, 0.0, 29.736], ["Al", 1.431, 0.0, 31.759], ["Ni", 0.0, 2.023, 31.757], ["Al", 1.431, 2.023, 33.783], ["Ni", 0.0, 0.0, 33.785], ["Al", 1.431, 0.0, 35.806], ["Ni", 0.0, 2.023, 35.809], ["Al", 1.431, 2.023, 37.832], ["Ni", 0.0, 0.0, 37.825], ["Al", 1.431, 0.0, 39.856], ["Ni", 0.0, 2.023, 39.857], ["Al", 1.431, 2.023, 41.877], ["Ni", 0.0, 0.0, 41.893], ["Al", 1.431, 0.0, 43.914], ["Ni", 0.0, 2.023, 43.887], ["Al", 1.431, 2.023, 46.003], ["Ni", 0.0, 0.0, 45.831]]}, "run_times": ["r²SCAN relaxation of a bulk crystal, in VASP, 2 runs (2 atoms): 11 to 27 s each on 16 vCPUs (AMD EPYC).", "r²SCAN bands of a bulk crystal, in VASP (2 atoms): 209 s on 16 vCPUs (AMD EPYC).", "PBEsol relaxation of a bulk crystal, in VASP, 2 runs (2 atoms): 7 to 8 s each on 16 vCPUs (AMD EPYC).", "PBEsol bands of a bulk crystal, in VASP (2 atoms): 84 s on 16 vCPUs (AMD EPYC).", "RPBE relaxation of a bulk crystal, in VASP, 2 runs (2 atoms): 8 to 10 s each on 16 vCPUs (AMD EPYC).", "RPBE bands of a bulk crystal, in VASP (2 atoms): 85 s on 16 vCPUs (AMD EPYC).", "PBEsol relaxation of a film, in VASP, 2 runs (40 atoms): 892 to 1,902 s each on 32 vCPUs (AMD EPYC).", "r²SCAN relaxation of a film, in VASP (40 atoms): 893 s on 32 vCPUs (AMD EPYC).", "r²SCAN single point of a film, in VASP, 2 runs (40 atoms): 4,544 to 7,194 s each on 32 vCPUs (AMD EPYC).", "r²SCAN bands of a film, in VASP (40 atoms): 5,594 s on 32 vCPUs (AMD EPYC).", "r²SCAN single point of a bulk crystal, in VASP (2 atoms): 75 s on 16 vCPUs (AMD EPYC).", "PBEsol bands of a film, in VASP (40 atoms): 3,014 s on 32 vCPUs (AMD EPYC).", "PBEsol single point of a bulk crystal, in VASP (2 atoms): 38 s on 16 vCPUs (AMD EPYC).", "RPBE bands of a film, in VASP (40 atoms): 3,842 s on 32 vCPUs (AMD EPYC).", "RPBE single point of a bulk crystal, in VASP (2 atoms): 42 s on 16 vCPUs (AMD EPYC)."]}